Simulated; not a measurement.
{"formula": "SrRu2IrGa4", "space_group": "R-3m", "property": "orbital make-up of the electronic states", "method": {"name": "r²SCAN, with Löwdin's projections of the states", "program": "our DFT code", "known_error": "In our tests on 61 crystals, our DFT code and VASP agreed within 0.05 eV on a centre and 1 point on a share nine times in ten, but another choice of orbitals often changes a share by 10 to 60% of itself, and typically moves a centre by 0.1 eV, or by 0.3 for an early metal's d and 0.7 for a metal's p."}, "notes": ["Our DFT code projects the states on free atoms' orbitals, made orthogonal by Löwdin's method, and our own script averages over energy, so counts and shares are approximate.", "A shell's centre is the mean energy of the middle 80% of its filled states, over all its element's atoms, and its marks are the means around their 10% and 90% points. Its count includes its share of the bonds, so a formally empty shell has one too.", "Energies are from the Fermi level, and states are counted down to −12 eV, or −17 for Ga 4s and Ga 4p. A shell may have gaps between its marks, so its centre is a mean and needn't be a level. Weight in a distant band can pull a mark far out, and the centre too.", "Densities of states are of both spins, and are converged to about 5%, except beside narrow peaks and in dips. Those at the Fermi level are averaged over about 0.1 eV, so beside a steep edge they take in its tail.", "The rest of the states lies in shells that aren't named, such as most elements' outer s, or in no orbital, as between the atoms. Most metals' empty p shells aren't projected on, so their neighbours' counts and shares take in part of that weight.", "The empty d shell of Sr is projected on for the shares, and not for the counts.", "The d shell of Sr is wide enough to take in part of the neighbours' states, so its weight at the Fermi level can be too high.", "These states are calculated without spin–orbit coupling, which would split Ir 5d."], "structure": {"cell": {"a": 4.214, "c": 27.794}, "sites": [["Sr", "3a", 0, 0, 0], ["Ru", "6c", 0, 0, 0.2298], ["Ir", "3b", 0, 0, 0.5], ["Ga", "6c", 0, 0, 0.1328], ["Ga", "6c", 0, 0, 0.4087]], "relaxed_in": "r²SCAN", "starting_structure": "a calculated one from the Alexandria database"}, "values": {"filled_shells": {"Ru 4d": {"electrons_per_atom": 7.5, "centre_eV": -1.95, "lower_mark_eV": -4.7, "upper_mark_eV": -0.6}, "Ir 5d": {"electrons_per_atom": 8.1, "centre_eV": -3.09, "lower_mark_eV": -5.9, "upper_mark_eV": -0.9}, "Ga 4s": {"electrons_per_atom": 1.1, "centre_eV": -6.84, "lower_mark_eV": -9.4, "upper_mark_eV": -2.7}, "Ga 4p": {"electrons_per_atom": 2.2, "centre_eV": -3.36, "lower_mark_eV": -7.8, "upper_mark_eV": -0.7}}, "states_at_the_fermi_level_per_eV_per_atom": 0.48, "mean_states_per_eV_per_atom_in_ranges_from_the_fermi_level": {"−1.5 to 0 eV": 0.91, "−0.3 to 0 eV": 0.54, "0 to 0.3 eV": 0.43, "0 to 1.5 eV": 0.4}, "shares_at_the_fermi_level_percent": {"Ru 4d": 51, "Ga 4p": 21, "Ir 5d": 15, "Sr 4d": 6, "Ga 4s": 2, "the rest": 4}, "states_at_the_fermi_level_per_eV_per_atom_of_its_element": {"Sr 4d": 0.24, "Ru 4d": 0.99, "Ir 5d": 0.59, "Ga 4s": 0.019, "Ga 4p": 0.2}}, "ground_state": {"method": "r²SCAN", "program": "our DFT code", "energy_above_hull_meV_per_atom": 109, "magnetic_order": "none"}, "notes_on_the_results": {"notes": ["Within 1.5 eV of the Fermi level the density of states, per eV and atom and averaged over about 0.1 eV, is highest (1.47) at −1.15 eV. It stays above half of that from −1.78 to −0.58 eV, which reaches beyond those 1.5 eV. Within 1.5 eV of the Fermi level it is lowest (0.30) at +1.00 eV."]}, "run_times": {"this_property": ["Our DFT code, r²SCAN single point with density of states, 2 runs (8 atoms, 10×10×10 k-mesh, 18×18×18 k-mesh for the density of states): 24 to 47 s each on 16 vCPUs (AMD EPYC).", "Of these, the runs added for the analysis of the shells (methods run: r²SCAN) used 6.4 vCPU-minutes.", "Of these, the runs added for the analysis of the Fermi level (methods run: r²SCAN) used 13 vCPU-minutes.", "A calculation may also rest on runs that weren't added for it."]}}